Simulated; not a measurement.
{"formula": "K3Bi3MnSe8", "space_group": "R-3m", "property": "relaxed structure and formation energy", "method": {"name": "r²SCAN+rVV10", "program": "dft"}, "notes": ["A learned potential took the relaxation's first steps, and DFT finished it. No distortion of lower symmetry was looked for, except any that an order of spins or orbitals brings, so the crystal may be unstable against one.", "The values with spin–orbit coupling rest on a further run, with no atom moved and the spins started along c. All the others leave it out. In our tests on four compounds of Pb, formation energies lay 0.12 eV per atom below measured enthalpies on average without the coupling, and 0.03 below with it.", "The hull is built from a list of measured and predicted phases of these elements, in the same method. Most of those were relaxed by a learned potential and then loosely by DFT, which in a few left the potential's cell as it was.", "In our tests the cohesive energies of 22 transition metals missed by 0.4 eV per atom on average, and a compound carries its elements' errors in proportion.", "Without spin–orbit coupling, which lowers free atoms of Tl, Pb, Bi and Po, the cohesive energy is too high.", "A label such as Se1 counts that element's sites, in the structure's order.", "Our list of phases has no other structure of this formula, so none was compared.", "Its gap is called direct or indirect in the zone of the magnetic cell, which is twice as large as the crystal's primitive cell and folds its bands.", "Without spin–orbit coupling, the gap in r²SCAN+rVV10 of a compound of Pb, Bi or Po can be far wider than the real one, as it is in PbTe and Bi₂Te₃.", "r²SCAN+rVV10 can choose the wrong magnetic order, or give one to a crystal that really has none."], "caution": "Some of these results are doubtful; see the notes after them.", "structure": {"cell": {"a": 8.244, "c": 23.314}, "sites": [["K", "9d", 0.5, 0, 0.5], ["Bi", "9e", 0.5, 0, 0], ["Mn", "3a", 0, 0, 0], ["Se", "6c", 0, 0, 0.2604], ["Se", "18h", 0.1459, 0.8541, 0.0638]], "relaxed_in": "r²SCAN+rVV10", "before_relaxation": {"source": "a calculated one from the Alexandria database", "space_group": "R-3m", "cell": {"a": 8.349, "c": 23.731}, "sites": [["K", "9d", 0.5, 0, 0.5], ["Bi", "9e", 0.5, 0, 0], ["Mn", "3a", 0, 0, 0], ["Se", "6c", 0, 0, 0.2614], ["Se", "18h", 0.1445, 0.8555, 0.0621]]}}, "values": {"formation_energy_eV_per_atom": -0.807, "energy_above_hull_meV_per_atom": 72, "cohesive_energy_eV_per_atom": 3.17, "band_gap_eV": 0.46, "gap_is_direct": false, "least_direct_gap_eV": 0.48, "density_g_per_cm3": 5.2, "volume_Å3_per_atom": 30.49, "magnetic_order": "antiferromagnetic", "kind_of_order_is_decided_in_this_method": true, "net_moment_μB_per_formula_unit": 0.0, "formation_energy_with_spin_orbit_eV_per_atom": -0.748, "band_gap_with_spin_orbit_eV": 0.41, "dimensions_of_bonding": 3, "is_polar": false, "nearest_neighbours_Å": {"Mn–Se": 2.56, "Bi–Se": 2.92, "K–Se": 3.23}, "neighbours": {"K": "6 Se (2 at 3.23 and 4 at 3.29 Å)", "Bi": "6 Se (2 at 2.92 and 4 at 2.94 Å) [BiSe₆ octahedron, angles 76 to 104°]", "Mn": "6 Se at 2.56 Å [MnSe₆ octahedron]", "Se1": "3 Bi at 2.92 Å and 3 K at 3.23 Å", "Se2": "1 Mn at 2.56 Å, 2 Bi at 2.94 Å and 2 K at 3.29 Å"}, "lowest_mixture_of_other_formulas": [{"formula": "KBiSe2", "space_group": "R-3m", "share_of_atoms": 0.8, "formation_energy_eV_per_atom": -0.928}, {"formula": "MnSe2", "space_group": "P-3m1", "share_of_atoms": 0.2, "formation_energy_eV_per_atom": -0.685, "structure_is_by_analogy": true}], "energy_above_that_mixture_meV_per_atom": 72}, "notes_on_the_results": {"notes": ["Through its 6 Se, Bi shares edges with 4 Bi and 2 Mn. Through its 6 Se, Mn shares edges with 6 Bi. That count leaves out K.", "The formation energy is relative to bcc K, rhombohedral Bi, antiferromagnetic δ-Mn (lower in r²SCAN+rVV10 than its usual form) and trigonal Se.", "The MnSe₂ in the mixture lies 50 meV per atom below a measured form, which is in space group Pa-3 (COD 1010097).", "A non-collinear magnetic order, of which none was calculated, is likely to be lower.", "Spin–orbit coupling changes the gap by at most a third, and on average narrows the direct gaps by under a third of the least one, so the bands are taken not to be inverted by it. Its band edges weren't searched for again with spin–orbit coupling, so its gap with that may be too wide."], "on_the_method": {"known_error": "On compounds with a large volume per atom in our tests, it missed measured formation enthalpies by 0.06 eV per atom and volumes by 1.7% on average. Its competing phases and elements may have used any of our builds. Put on one zero, their energies agreed within 0.13 meV per atom in nine of ten, but about one magnetic run in fifty ended in another state."}}, "run_times": {"relaxation_and_ground_state": ["The learned potential PET-OMat, first guess at the structure, which DFT may not use (15 atoms): 7 s on 4 vCPUs (AMD EPYC).", "r²SCAN+rVV10 single point, 3 runs (15 atoms, spin-polarised): from 8 s (3×3×3 k-mesh, light settings) to 12 s (25 k-points) on 4 vCPUs (AMD EPYC), summing to 29 s.", "r²SCAN+rVV10 single point, 6 runs (spin-polarised): from 6 s (30 atoms, 16 k-points, light settings) to 61 s (30 atoms, 64 k-points) on 16 vCPUs, summing to 1.7 min.", "r²SCAN+rVV10 relaxation (15 atoms, 50 k-points, spin-polarised, 6 steps): 13 s on 16 vCPUs (AMD EPYC).", "r²SCAN+rVV10 single point with band energies, 4 runs (30 atoms, spin-polarised): from 17 s (15 k-points, bands at 10 k-points) to 94 s (64 k-points, bands at 64 k-points) on 16 vCPUs, summing to 3.6 min.", "r²SCAN+rVV10+SOC single point with band energies (30 atoms, 15 k-points, bands at 10 k-points): 98 s on 16 vCPUs (AMD EPYC).", "Together these used 1.9 vCPU-hours."]}}